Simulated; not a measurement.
{"formula": "RbCuO", "space_group": "I4/mmm", "property": "surface energy and band edges", "of": {"face": "(1 1 0)", "termination": "2 Rb, with CuO2 at 0.22 Å beneath it as cut"}, "method": {"name": "r²SCAN on a slab, with HSE06 for the band edges that are marked so", "program": "dft", "known_error": "In our tests on ten faces, ionisation energies were on average 0.4 eV off in HSE06 and 0.8 in r²SCAN, and up to 1.1 and 1.7 too low (MgO), and seven faces' affinities 0.3 and 0.4 eV off on average, and up to 0.9 and 1.2; the surface energy is untested."}, "notes": ["The cut breaks 10.3 Rb–O (2.85 Å) bonds per nm², for the two new faces together.", "The slab is bare and stoichiometric. A learned potential (PET-OMat) chose its cut and starting positions, from which r²SCAN relaxed it, with its middle held. A reconstruction may have been missed.", "The remaining notes are on the crystal's structure and ground state.", "r²SCAN puts Cu's and Ag's filled d levels too high, so such a compound's gap is typically 0.8 to 1.5 eV too narrow, and can close."], "values": {"surface_energy_J_per_m2": 0.25, "ionisation_energy_eV": 2.45, "electron_affinity_eV": 0.96, "ionisation_energy_hse06_eV": 3.38, "electron_affinity_hse06_eV": 0.64, "gap_at_face_eV": 1.49, "tensile_surface_stress_averaged_over_directions_N_per_m": 0.6, "outer_atoms_move_out_from_slab_middle_A": {"Rb": 0.07}}, "structure": {"cell": {"a": 9.477, "c": 5.822}, "sites": [["Rb", "8i", 0.3047, 0, 0], ["Cu", "8h", 0.3645, 0.3645, 0], ["O", "8j", 0.2286, 0.5, 0]], "relaxed_in": "r²SCAN", "starting_structure": "a measured one from the Crystallography Open Database", "slab": {"atoms": 36, "thickness_A": 20.1, "surface_cell": {"a": 5.82, "b": 7.31, "gamma": 66.5}}}, "ground_state": {"method": "r²SCAN", "program": "dft", "energy_above_hull_meV_per_atom": 0, "magnetic_order": "none"}, "run_times": {"this_property": ["The learned potential PET-OMat, first guess at the structure, which DFT may not use (12 atoms): 7 s on 4 vCPUs (AMD EPYC).", "The learned potential PET-OMat, screening and relaxations of candidate slabs, 3 runs (at most 128 atoms): from 44 s (1 face) to 3.7 min (13 faces) on 16 vCPUs, summing to 5.6 min.", "r²SCAN relaxation in a fixed cell, 2 runs (9 k-points, cell with vacuum, 3 steps): 27 s (24 atoms) and 47 s (36 atoms) on 4 vCPUs (Intel Xeon 6975P-C).", "r²SCAN relaxation in a fixed cell, 4 runs (4 k-points, cell with vacuum, 4 steps): from 19 s (48 atoms) to 2.2 min (120 atoms) on 16 vCPUs (Intel Xeon), summing to 4.5 min.", "r²SCAN single point, 7 runs: from 6 s (12 atoms, 4×4×4 k-mesh) to 76 s (36 atoms, 16 k-points, cell with vacuum) on 4 vCPUs (Intel Xeon), summing to 4.7 min.", "r²SCAN single point, 5 runs (cell with vacuum): from 18 s (48 atoms, 9 k-points) to 2.3 min (120 atoms, 6 k-points) on 16 vCPUs (Intel Xeon), summing to 4.4 min.", "r²SCAN single point with band energies, 3 runs (cell with vacuum): from 46 s (36 atoms, 16 k-points, bands at 26 k-points) to 7.1 min (120 atoms, 6 k-points, bands at 12 k-points) on 16 vCPUs (Intel Xeon), summing to 8.7 min.", "r²SCAN single point with band energies, 2 runs (12 atoms, bands at 1 k-point): 4 s (45 k-points) and 13 s (81 k-points) on 4 vCPUs.", "HSE06 single point with band energies (12 atoms, 81 k-points, bands at 2 k-points): 35 s on 16 vCPUs (Intel Xeon).", "HSE06 single point, 3 runs (cell with vacuum): from 30 s (24 atoms, 9 k-points) to 7.2 min (72 atoms, 4 k-points) on 16 vCPUs (Intel Xeon), summing to 9.3 min.", "Together these used 9.3 vCPU-hours.", "These runs were for 3 cuts of its faces together."]}}